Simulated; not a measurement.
{"film": "amorphous In–Ga–Zn oxide (In:Ga:Zn = 5:1:3)", "defect": "one added H", "method": "Plane-wave PAW DFT in VASP 6.6.1, with the potentials In_d, Ga_d_GW, Zn, O and H, at 450 eV, in a periodic amorphous cell of about 72 metal atoms, made self-consistent at the one k-point (¼, ¼, ¼). Each run begins with a rough one in PBEsol, which in a charged cell gives a BRMIX warning, as it starts from neutral atoms. Every run is a single point at a structure that r²SCAN relaxed in our DFT code, in a cell that a learned potential had quenched. A defect's structure is a minimum from a search about one site. It needn't be the lowest there, nor its charge the stable one. The cell has one defect for about 100 O, and a uniform background cancels any charge. Its O are matched to the perfect film's by the least movement, which also names any vacant site, and a distance from the defect is from the nearest of that site and its H. r²SCAN and LAK are meta-GGAs, and HSE06 is a screened hybrid. A shift is a core electron's binding energy, as XPS sees it, less its element's mean in the perfect cell. An initial-state shift has no hole, and is that of the depth of r²SCAN's 1s level, for the metals too. A shift with the hole comes from the cost in total energy of taking an electron from one atom's O 1s, In 3d, Ga 2p or Zn 2p shell and out of the cell, while the valence electrons relax, without spin, and the atoms and the other core electrons are held. That cost less the 1s level's depth is set against its mean over eight O, or two atoms of that metal, drawn at random from the perfect cell, and the difference is added to the initial-state shift. A defect's cell is aligned with the perfect one on the levels of the half of the atoms that lie furthest from the defect. The atoms described are any hydroxyl's O, the nearest metal to any H on metal and, where electrons are trapped, the nearby metal or pair of metals whose spheres gain most s electrons in r²SCAN. Beside an H, those must also match the metals that hold the electrons in our DFT code. If that leaves no O or no metal, the most changed one is added, which is that within 4 Å whose 1s level the defect moves most, up or down. In, Ga and Zn count as bonded to O within 2.65, 2.35 and 2.5 Å, and to H within 2.45, 2.2 and 2.25, and H to O within 1.3.", "film's_making": "The film is modelled by 6 cubic, periodic and stoichiometric cells of 168 atoms, with no surface and no hydrogen of their own. A learned potential cooled each from a melt, at 10 K/ps from 1,900 to 700 K, at no pressure. 2 more of this film's cells were dropped for beginning to crystallise. r²SCAN relaxed the cells to zero pressure, though a cube keeps a shear stress of about 1 GPa, and aged them: it put a vacancy (neutral, and +2) or a proton at each O, or a hydride beside each metal atom, relaxed, undid that and relaxed again, and kept any form that was over 0.04 eV lower with no O–O or metal–metal bond. A wider search can still find lower ones. A sputtered or ALD film isn't made so, and its structure may differ.", "known_errors": "An initial-state shift can have the wrong sign beside a defect: in our first 450 or so defects, r²SCAN's hole added 0.4 to 1.0 eV at a hydroxyl, and took 0.3 to 1.0 eV from a metal with trapped electrons, 0.2 ± 0.1 from a hydride's metal and 0.1 ± 0.2 from an O beside a vacancy. Beside a charged defect that was alone, with no free carriers, the shifts would be roughly 0.2 eV higher for each positive charge and lower for each negative one, which can be 100% of them, and that isn't added. The few drawn atoms leave the zero of the shifts with a hole unsure by about 0.04 eV, or 8% of a shift of 0.5 eV. In five defects' cells, a cutoff of 600 eV or four k-points moved r²SCAN's shifts by at most 0.01 eV, or 2% of their mean size. Between gases, such shifts were within about 5% of those of PySCF with all electrons, though each metal had only two or three gases. No larger cell was tried, and no second code has repeated a film.", "lab_check": "Against hydroxyls' measured O 1s shifts in eight crystalline hydroxides and oxyhydroxides, r²SCAN's were 14% (0.16 eV) off on average, mostly too small, which passes our bar of 25%. LAK's and HSE06's were 12% off. In amorphous InGaZnO₄, ZnGa₂O₄ and ZnAl₂O₄, seven separations of O 1s from a metal's line, less the same in that metal's own oxide, were 92% (0.23 eV) off in r²SCAN, which misses that bar, though the sources themselves scatter by 0.1 to 0.3 eV. The shifts of metal–metal bonds in GaSe and InSe had the right sign and were 33% too small, but are too few for a test. No shift at a vacancy or a hydride was checked.", "series": "XPS shifts: added H atoms in amorphous In–Ga–Zn oxide (In:Ga:Zn = 5:1:3)", "cell": {"name": "cell 5, site 82", "atoms_with_no_defect": "In40 Ga8 Zn24 O96", "side_Å": 12.97, "film's_density_g/cm³": 6.31}, "charge": "+1", "hydrogen_is": "a hydroxyl", "atoms_within_4_Å_of_the_defect_or_described_below,_by_their_numbers_in_this_cell,_xyz_in_Å": "H 168: 0.00 0.00 0.00; O 119: -0.31 0.84 -0.43; O 166: 0.05 -1.74 0.40; Ga 46: 1.61 -1.83 -0.53; O 156: 1.03 -0.98 -2.10; In 4: -1.61 1.72 1.14; In 24: -0.96 -0.25 -2.42; In 33: 1.01 2.65 -0.39; O 118: -2.82 -0.06 0.69; In 32: -2.16 -2.24 0.41; O 84: 0.31 2.76 1.58; O 108: 3.04 -1.02 0.35; O 82: -2.37 -1.57 -1.64; O 165: 2.57 1.70 -1.36; Zn 52: 0.11 -2.67 2.11; O 75: -2.30 2.81 -0.47; O 107: -0.30 1.56 -3.34; O 128: -1.53 0.88 3.27; In 1: 2.23 0.40 -3.03; O 94: -1.87 -2.20 2.46; Zn 49: 3.77 0.61 -0.32; O 79: 1.68 0.41 3.61", "atoms": [{"line": "O 1s of atom 119", "is": "a hydroxyl's O", "neighbours_(and_how_many_O_each_metal_has)": "In at 2.21 Å (6 O), In at 2.24 Å (5 O), In at 2.37 Å (6 O); H at 0.992 Å", "from_the_defect_Å": 0.99, "in_the_perfect_film": "In at 2.10 Å (5 O), In at 2.13 Å (6 O), In at 2.17 Å (6 O), In at 2.55 Å (6 O)", "moved_from_there_Å": 0.48, "initial-state_shift_in_r²SCAN_eV": 0.87, "of_which_the_change_from_the_perfect_film_eV": 1.35, "shift_with_the_hole_eV": {"r²SCAN": 1.4, "LAK": 1.55, "HSE06": 1.42}}, {"line": "In 3d of atom 33", "is": "the most changed metal within 4 Å", "neighbours": "O at 2.07, 2.09, 2.09, 2.16 and 2.24 Å; nearest metal Zn at 2.98 Å", "from_the_defect_Å": 2.87, "in_the_perfect_film": "O at 2.08, 2.09, 2.10, 2.12 and 2.21 Å; nearest metal Zn at 2.99 Å", "moved_from_there_Å": 0.04, "initial-state_shift_in_r²SCAN_eV": 0.15, "of_which_the_change_from_the_perfect_film_eV": 0.4, "shift_with_the_hole_eV": {"r²SCAN": 0.21, "LAK": 0.19, "HSE06": 0.25}}], "other_atoms_within_4_Å": {"columns": "the atom (and its neighbours), its distance from the defect in Å, its initial-state shift in r²SCAN, and the change in that from the perfect film, in eV", "rows": ["O 166 (InGaZn) 1.79 -0.09 0.40", "Ga 46 (4 O) 2.49 0.34 0.19", "O 156 (In2Ga) 2.54 0.16 0.05", "In 4 (6 O) 2.61 0.13 0.16", "In 24 (6 O) 2.62 0.20 0.28", "O 118 (In4) 2.91 0.25 0.05", "In 32 (6 O) 3.14 -0.28 0.17", "O 84 (In4) 3.20 0.36 0.17", "O 108 (InGaZn) 3.23 0.32 -0.01", "O 82 (In4) 3.28 0.47 0.16", "O 165 (In2Zn2) 3.37 0.22 0.05", "Zn 52 (5 O) 3.41 -0.01 0.06", "O 75 (In2Zn) 3.67 -0.71 0.36", "O 107 (In4) 3.70 0.21 0.29", "O 128 (In3Zn) 3.72 0.82 0.14", "In 1 (5 O) 3.79 0.17 0.01", "O 94 (In2Zn) 3.79 -0.59 0.09", "Zn 49 (4 O) 3.83 0.47 0.00", "O 79 (InZn2) 4.00 -0.21 0.03"]}, "initial-state_shifts_in_r²SCAN_of_the_cell's_95_O_other_than_a_hydroxyl's": {"mean_change_from_the_perfect_film_of_the_12_within_4_Å_eV": 0.15, "greatest_eV": {"here": 0.98, "at_the_same_sites_in_the_perfect_film": 0.98}, "number_over_+0.8_eV": {"here": 4, "at_the_same_sites_in_the_perfect_film": 2}}, "rough_addition_to_the_shifts_beside_the_defect_if_it_were_alone,_with_no_background_or_free_carriers,_as_a_point_charge_in_the_film's_calculated_static_permittivity_eV": 0.18, "mean_seconds_for_one_hole_on_16_vCPUs,_with_the_last_two_starting_from_r²SCAN's_orbitals": {"the start in PBEsol": 203, "r²SCAN": 379, "LAK": 484, "HSE06": 2116}, "run_times": ["r²SCAN ground state, with core levels and field gradients, in VASP, 2 runs (168 to 169 atoms): 577 to 848 s each on 16 vCPUs (Intel Xeon).", "single points with a core hole in r²SCAN, then LAK, then HSE06, in VASP, 2 runs (169 atoms): 2,868 to 3,502 s each on 16 vCPUs (AMD EPYC).", "LAK ground state, with core levels and field gradients, in VASP (169 atoms): 653 s on 16 vCPUs (Intel Xeon).", "HSE06 ground state, with core levels and field gradients, in VASP (169 atoms): 2,058 s on 16 vCPUs (AMD EPYC)."]}